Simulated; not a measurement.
{"formula": "La2Pd3Si", "space_group": "Pmm2", "property": "relaxed structure and formation energy", "method": {"name": "r²SCAN", "program": "dft", "known_error": "On alloys and other crystals with few anions or none in our tests, it missed measured formation enthalpies by 0.05 eV per atom and volumes by 1.5% on average. Its competing phases and elements may have used any of our builds. Put on one zero, their energies agreed within 0.13 meV per atom in nine of ten, but about one magnetic run in fifty ended in another state."}, "notes": ["A learned potential took the relaxation's first steps, and DFT finished it. No distortion of lower symmetry was looked for, except any that an order of spins or orbitals brings, so the crystal may be unstable against one.", "The hull is built from a list of measured and predicted phases of these elements, in the same method. Most of those were relaxed by a learned potential and then loosely by DFT, which in a few left the potential's cell as it was.", "In our tests the cohesive energies of 22 transition metals missed by 0.4 eV per atom on average, and a compound carries its elements' errors in proportion.", "The states at the Fermi level are averaged over about 0.1 eV.", "A label such as La1 counts that element's sites, in the structure's order.", "The formation energy is relative to double hcp La, fcc Pd (ferromagnetic in r²SCAN, unlike the real metal; the moments lower that metal by about 10 meV per Pd atom) and diamond Si.", "Our list of phases has no other structure of this formula, so none was compared."], "structure": {"cell": {"a": 3.94, "b": 4.388, "c": 7.739}, "sites": [["La", "1a", 0, 0, 0], ["La", "1b", 0, 0.5, 0.4876], ["Pd", "1c", 0.5, 0, 0.3304], ["Pd", "1c", 0.5, 0, 0.681], ["Pd", "1d", 0.5, 0.5, 0.1244], ["Si", "1d", 0.5, 0.5, 0.8123]], "relaxed_in": "r²SCAN", "before_relaxation": {"source": "a calculated one from the Alexandria database", "space_group": "Pmm2", "cell": {"a": 3.919, "b": 4.401, "c": 7.812}, "sites": [["La", "1a", 0, 0, 0], ["La", "1b", 0, 0.5, 0.4896], ["Pd", "1c", 0.5, 0, 0.333], ["Pd", "1c", 0.5, 0, 0.6824], ["Pd", "1d", 0.5, 0.5, 0.1251], ["Si", "1d", 0.5, 0.5, 0.8144]]}}, "values": {"formation_energy_eV_per_atom": -0.894, "energy_above_hull_meV_per_atom": 41, "cohesive_energy_eV_per_atom": 5.03, "band_gap_eV": 0.0, "states_at_fermi_level_per_eV_per_atom": 0.53, "unenhanced_sommerfeld_coefficient_mJ_per_K2_per_mol_of_atoms": 1.25, "density_g_per_cm3": 7.76, "volume_Å3_per_atom": 22.3, "magnetic_order": "none", "dimensions_of_bonding": 3, "is_polar": true, "nearest_neighbours_Å": {"Pd–Si": 2.42, "Pd–Pd": 2.71, "La–Pd": 3.1}, "neighbours": {"La1": "8 Pd (4 at 3.10, 2 at 3.16 and 2 at 3.23 Å), 4 Si at 3.29 Å and 2 La at 3.94 Å", "La2": "10 Pd (4 at 3.19, 4 at 3.31 and 2 at 3.43 Å), 2 Si at 3.19 Å and 2 La at 3.94 Å", "Pd1": "3 Pd at 2.71 Å and 6 La (4 at 3.19 and 2 at 3.23 Å)", "Pd2": "2 Si at 2.42 Å (130° apart), 1 Pd at 2.71 Å and 6 La (2 at 3.16 and 4 at 3.31 Å)", "Pd3": "1 Si at 2.42 Å, 2 Pd at 2.71 Å and 6 La (4 at 3.10 and 2 at 3.43 Å)", "Si": "3 Pd at 2.42 Å and 6 La (2 at 3.19 and 4 at 3.29 Å)"}, "shortest_distances_of_other_pairs_Å": {"Si–Si": 3.94}, "lowest_mixture_of_other_formulas": [{"formula": "La3Pd5Si", "space_group": "Imma", "share_of_atoms": 0.75, "formation_energy_eV_per_atom": -0.915, "structure_is_from": "the Materials Project"}, {"formula": "LaPdSi", "space_group": "P2_1/c", "share_of_atoms": 0.25, "formation_energy_eV_per_atom": -0.994, "structure_is_from": "the Materials Project"}], "energy_above_that_mixture_meV_per_atom": 41}, "notes_on_the_results": {"notes": ["The relaxed crystal is itself among the listed phases, one from Alexandria.", "No lower state came from starting with parallel spins."]}, "run_times": {"relaxation_and_ground_state": ["The learned potential PET-MAD, first guess at the structure, which DFT may not use (6 atoms): 13 s on 4 vCPUs (Intel Xeon).", "r²SCAN single point, 5 runs (6 atoms): from 11 s (252 k-points, light settings) to 27 s (700 k-points) on 4 vCPUs (AMD EPYC), summing to 85 s.", "r²SCAN relaxation (6 atoms, 280 k-points, 5 steps): 29 s on 4 vCPUs (AMD EPYC).", "r²SCAN single point with band energies (6 atoms, 336 k-points, bands at 292 k-points): 11 s on 16 vCPUs (AMD EPYC).", "Together these used 11 vCPU-minutes."]}}